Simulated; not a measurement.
{"formula": "La5Pt2O12", "space_group": "C2/m", "property": "surface energy and work function", "of": {"face": "(1 0 0)", "termination": "2 La, with 2 O at 0.43 Å beneath it as cut"}, "method": {"name": "r²SCAN on a slab", "program": "dft", "known_error": "In our r²SCAN tests on four faces of Fe and Ni, work functions were 0.25 to 1.0 eV too low, and Fe's mean surface energy matched measurement; other magnets' are untested."}, "notes": ["The slab was started in the crystal's magnetic order, and no other was tried at the face.", "The surface stress is rough: in our test on one face of a metal, it went from 0.8 to 1.9 N/m with the mesh and the thickness.", "The cut breaks 16.9 La–O (2.40 to 2.43 Å) bonds per nm², for the two new faces together.", "The slab is bare and stoichiometric. A learned potential (PET-OMat) chose its cut and starting positions, from which r²SCAN relaxed it. A reconstruction may have been missed, and no other thickness was tried.", "The values leave out spin–orbit coupling.", "The remaining notes are on the crystal's structure and ground state.", "Without a U, r²SCAN can turn an insulating oxide or halide with moments into a metal.", "r²SCAN can give a metal moments that are too large, or that the real one lacks, and can choose the wrong order."], "caution": "The crystal's structure or ground state is in some doubt; see the notes after the results.", "structure": {"cell": {"a": 13.006, "b": 6.159, "c": 7.675, "beta": 107.09}, "sites": [["La", "2a", 0, 0, 0], ["La", "4i", 0.3049, 0, 0.1425], ["La", "4i", 0.3043, 0, 0.6627], ["Pt", "4h", 0, 0.2467, 0.5], ["O", "4i", 0.0001, 0, 0.3329], ["O", "4i", 0.4992, 0, 0.6687], ["O", "8j", 0.153, 0.2472, 0.0763], ["O", "8j", 0.1606, 0.2602, 0.5805]], "relaxed_in": "r²SCAN", "starting_structure": "a calculated one from the Alexandria database", "slab": {"atoms": 38, "thickness_A": 12.4, "surface_cell": {"a": 6.16, "b": 7.67, "gamma": 90.0}}}, "values": {"surface_energy_J_per_m2": 1.33, "work_function_eV": 2.96, "tensile_surface_stress_averaged_over_directions_N_per_m": 0.5, "outer_atoms_move_out_from_slab_middle_A": {"La": -0.26}}, "ground_state": {"method": "r²SCAN", "program": "dft", "energy_above_hull_meV_per_atom": 0, "magnetic_order": "ferromagnetic", "kind_of_order_is_decided_in_this_method": false}, "notes_on_the_results": {"notes": ["The remaining notes are on the crystal's structure and ground state.", "The magnetic order is undecided, since the lowest states are too close to rank with confidence.", "Spin–orbit coupling takes the ground state's density of states at the Fermi level from 0.30 to 0.42 per eV per atom."]}, "run_times": {"this_property": ["The learned potential PET-OMat, first guess at the structure, which DFT may not use (19 atoms): 11 s on 4 vCPUs (AMD EPYC).", "The learned potential PET-OMat, screening and relaxations of candidate slabs, 3 runs (at most 96 atoms): from 2.4 min (1 face) to 6.5 min (14 faces) on 16 vCPUs (AMD EPYC), summing to 12 min.", "r²SCAN relaxation in a fixed cell, 3 runs (spin-polarised, cell with vacuum): from 53 s (38 atoms, 30 k-points, 4 steps) to 4.2 min (76 atoms, 18 k-points, 6 steps) on 16 vCPUs (AMD EPYC), summing to 7.0 min.", "r²SCAN single point, 6 runs (spin-polarised): from 66 s (38 atoms, 72 k-points, cell with vacuum) to 7.2 min (76 atoms, 40 k-points, cell with vacuum) on 16 vCPUs (AMD EPYC), summing to 17 min.", "Together these used 9.7 vCPU-hours.", "These runs were for 3 cuts of its faces together."]}}